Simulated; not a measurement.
{"formula": "Sr4YbF10", "space_group": "I4/mmm", "property": "electric field gradients and quadrupole couplings", "method": {"name": "r²SCAN", "program": "dft", "known_error": "In our tests on 74 crystals, 83 quadrupole couplings of various elements lay typically 10% from the measured ones, and within 25% four times in five, though small ones can be far off."}, "notes": ["The gradients are for atoms at rest. Vzz is the tensor's principal value of largest size. A coupling is the size of eQVzz/h, for the isotope's tabulated quadrupole moment Q (Stone, IAEA, INDC(NDS)-0833, 2021). A site's number counts its element's sites in the structure's order.", "Spin–orbit coupling is left out, which can move the gradients at and beside Yb. In our tests it moved some heavy elements' by next to nothing, and Bi's in Bi₂Se₃ by over half.", "The remaining notes are on the crystal's structure and ground state.", "r²SCAN binds trivalent Yb too weakly, by about 0.6 eV for each Yb atom beyond its usual error, and divalent YbCl₂ by 0.4, in our tests against measurement."], "caution": "Some of these results are doubtful; see the notes after them.", "structure": {"cell": {"a": 4.056, "c": 28.747}, "sites": [["Sr", "4e", 0, 0, 0.1993], ["Sr", "4e", 0, 0, 0.4021], ["Yb", "2a", 0, 0, 0], ["F", "4d", 0, 0.5, 0.25], ["F", "8g", 0, 0.5, 0.0471], ["F", "8g", 0, 0.5, 0.1485]], "relaxed_in": "r²SCAN", "starting_structure": "a guess, made by putting other elements into another crystal's structure, and relaxing or resizing it with learned potentials"}, "values": {"sites": {"Sr1": {"Vzz_1e21_V_per_m2": -0.64, "asymmetry": 0.0, "Vzz_axis": "along c", "isotope": "87Sr", "quadrupole_coupling_size_MHz": 4.71, "highest_NQR_line_MHz": 0.785}, "Sr2": {"Vzz_1e21_V_per_m2": -0.7, "asymmetry": 0.0, "Vzz_axis": "along c", "isotope": "87Sr", "quadrupole_coupling_size_MHz": 5.18, "highest_NQR_line_MHz": 0.863}, "Yb": {"Vzz_1e21_V_per_m2": null}, "F1": {"Vzz_1e21_V_per_m2": 0.3, "asymmetry": 0.0}, "F2": {"Vzz_1e21_V_per_m2": 1.44, "asymmetry": 0.23}, "F3": {"Vzz_1e21_V_per_m2": 0.32, "asymmetry": 0.08}}}, "ground_state": {"method": "r²SCAN", "program": "dft", "energy_above_hull_meV_per_atom": 5, "magnetic_order": "none"}, "notes_on_the_results": {"notes": ["In 10²¹ V/m², Vzz comes out as +5.19 (asymmetry 0.00) at Yb. That isn't given as a value, since the f shell may be partly filled, and this calculation can't be relied on for which of its orbitals are filled.", "At F1, F2 and F3, a coarser mesh of k-points may change the gradient by up to a quarter, or by 0.04 × 10²¹ V/m² where it is small.", "The remaining notes are on the crystal's structure and ground state.", "r²SCAN puts ytterbium's filled 4f states too high, which often closes a gap. In that functional the crystal's electrons nearly fill whole bands, so the real one may well be a semiconductor.", "Spin–orbit coupling takes the ground state's density of states at the Fermi level from 0.14 to 0.53 per eV per atom. So large a change may come from a sharp peak, and is then unreliable."]}, "run_times": {"this_property": ["r²SCAN single point with electric field gradients (15 atoms, 1,024 k-points): 26 s on 16 vCPUs (Intel Xeon).", "r²SCAN single point with electric field gradients (15 atoms, 400 k-points): 42 s on 4 vCPUs (Intel Xeon).", "Together these used 9.7 vCPU-minutes."]}}